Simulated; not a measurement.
{"formula": "NaTlPuBr6", "space_group": "P-31c", "property": "effective masses", "method": {"name": "r²SCAN+rVV10 without spin–orbit coupling or phonons, as the bare bands' conductivity masses, averaged over each edge's carriers at 300 K", "program": "The DFT code and BoltzTraP2 26.3.1", "known_error": "We have no test on magnets or on bands as narrow as its electrons', whose masses depend strongly on the functional, and whose real carriers often hop as small polarons."}, "notes": ["A carrier's mass is the harmonic mean over directions.", "The distance to the next band is the least at one k-point, among the states within 0.1 eV of the edge.", "A density-of-states mass is that of one band with both spins which would hold as many carriers.", "The moments are held in their order, which a real crystal may have lost at 300 K. Another order, even of nearly the same energy, can halve or double a heavy mass.", "Values are capped at 50 mₑ. A heavier mass is only rough, and the interpolation's noise can make it far too light.", "In reality an actinide's 5f bands are much changed by spin–orbit coupling and by correlation, which are left out, so the figures for any edge that is made of them are only a rough guide.", "The remaining notes are on the crystal's structure and ground state.", "A partly filled 5f shell has several states in r²SCAN, and a calculation can end in one that is up to 0.1 eV per atom above the lowest, with another gap and another ranking of the magnetic orders.", "r²SCAN puts the filled 5f levels of plutonium too high and the empty ones too low, so the real gap may be much wider than r²SCAN's, as it was by 1.5 to 2 eV in our tests of three dioxides.", "r²SCAN+rVV10 can choose the wrong magnetic order, or give one to a crystal that really has none."], "caution": "Some of these results are doubtful; see the notes after them.", "values": {"electron_mass_mₑ": 40, "electron_masses_by_direction_mₑ": {"in the ab plane": "over 50", "along c": 21}, "electron_density_of_states_mass_mₑ": 13, "effective_density_of_conduction_states_at_300_K_per_cm3": 1.2e+21, "conduction_bottom_at": "M", "distance_to_the_next_conduction_band_of_its_spin_eV": 0.0, "distance_to_the_conduction_bottom_of_the_other_spin_eV": 1.19, "hole_mass_mₑ": 1.0, "hole_masses_by_direction_mₑ": {"in the ab plane": 1.1, "along c": 1.0}, "hole_density_of_states_mass_mₑ": 0.64, "effective_density_of_valence_states_at_300_K_per_cm3": 1.3e+19, "valence_top_at": "Γ", "distance_to_the_next_valence_band_of_its_spin_eV": 0.21, "distance_to_the_valence_top_of_the_other_spin_eV": 0.13}, "structure": {"cell": {"a": 7.315, "c": 13.768}, "sites": [["Na", "2c", "1/3", "2/3", 0.25], ["Tl", "2b", 0, 0, 0], ["Pu", "2d", "2/3", "1/3", 0.25], ["Br", "12i", 0.0179, 0.3773, 0.6304]], "relaxed_in": "r²SCAN+rVV10", "starting_structure": "a calculated one from the Alexandria database"}, "ground_state": {"method": "r²SCAN+rVV10", "program": "dft", "energy_above_hull_meV_per_atom": 28, "magnetic_order": "ferromagnetic", "kind_of_order_is_decided_in_this_method": false}, "notes_on_the_results": {"notes": ["Electrons, whose edge lies at M: 70 mₑ in the ab plane and 21.3 along c, with a harmonic mean of 39.8. Their density-of-states mass, that of one band with both spins which would hold as many carriers as all their valleys do, is 13.4 mₑ. At the edge's own wavevector, the next band of its spin lies 0.05 eV higher. Among the states within 0.1 eV of the edge, that vertical distance falls to zero. The other spin's edge lies about 1.19 eV higher.", "The gap of these bands, 0.45 eV, is well under HSE06's, 1.29, so their edges may be other states than the real ones, or have other shapes.", "The remaining notes are on the crystal's structure and ground state.", "The ground state's moments on plutonium are the spins alone, without the orbital moments that spin–orbit coupling brings. The real moments on plutonium, and their order, may be quite different, or they may vanish.", "The magnetic order is undecided, since the lowest states are too close to rank with confidence. The spins lie 7.3 Å or more apart and hardly couple, so they would be paramagnetic at all but the lowest temperatures.", "The gap depends on the order: in r²SCAN+rVV10 and on the same k-points, another state, with opposed spins and no net moment, has a gap that is 0.05 eV wider."]}, "run_times": {"this_property": ["r²SCAN+rVV10 single point with band energies, 7 runs (18 atoms, 100 k-points, spin-polarised): from 46 s (bands at 46 k-points) to 8.9 min (bands at 320 k-points) on 16 vCPUs, summing to 21 min.", "BoltzTraP2, band interpolation and Boltzmann transport (18 atoms, 10 bands, 157 irreducible k-points): 8 s on 4 vCPUs (Intel Xeon).", "Together these used 5.6 vCPU-hours."]}}